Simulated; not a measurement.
{"series": "Guests making the same hops into vacancies of amorphous Ta₃₉Al₁₄N₄₇, in which only the guest changes", "guest": "Be", "host": "amorphous Ta₃₉Al₁₄N₄₇", "what": "One Be atom on a site of Ta, hopping into a vacancy of that site's element beside it. A real glass needn't diffuse by vacancies, which can close up, above all when it's warm.", "method": "Plane-wave PAW DFT in our DFT code, in neutral cells at the host's own lattice, with a Gaussian smearing of 0.1 eV and no vibrational terms. r²SCAN relaxed the atoms to about 0.025 eV/Å, and ran climbing-image elastic bands to 0.06, at the one k-point (¼, ¼, ¼) and without the program's default test that a top has only one unstable direction. Its energies are single points with a search for lower electronic states, on a shifted 2×2×2 mesh, with a smooth cutoff centred on 510 eV, and are extrapolated to no smearing. PBEsol and RPBE have the same structures, scaled to the host's volume in that functional, with no relaxation or search of their own, so a very low barrier can come out negative. They start from r²SCAN's state, or for a foreign guest from V to Ni afresh, with a moment on it.", "search": "The learned potential PET-MAD-S 1.6 tried 24 random vacancies, each with up to three of its nearest like atoms. 22 stayed open at both ends of a hop with a barrier, and each took its easiest such hop. r²SCAN ran 12 of them for the host's own atom, and these are among those that it confirmed. So they aren't a fair sample of all its sites, and probably favour that atom over a guest. A guest starts from that atom's band. The potential also relaxed three bowed paths for it, and r²SCAN ran the lowest that went another way, if that was about as low. Other neighbours' hops, and the vacancy's way back round the guest, weren't tried.", "definitions": "The substitution energy is that of exchanging a host atom for the guest, with both elements as reservoirs. It and the binding count from any lower state to which the host relaxed once its atom was put back (host_settled_by_eV). A vacancy's formation energy is against its own element too. The binding is positive where the guest makes the vacancy cheaper to form. The barrier is the path's top over its start. The activation over the host's own atom is the guest's barrier, less that atom's on the same hop and less the binding. An element's reference is its crystal, relaxed in each functional: hexagonal close-packed Be; body-centred cubic Ta. A rate is (kT/h) exp(−barrier/kT), with that prefactor assumed, for a guest that is already at the start. It ignores the hop back, and so is no rate of diffusion. Neighbours lie within 0.45 Å of the sum of the two covalent radii. Charges and volumes are Bader's, and are null where the program warned of unstable basins at or beside the guest, and for Be, whose charges proved erratic. Moments are Hirshfeld's, and in a host that is otherwise no magnet a small one on the cell alone may be an artefact. atoms_near lists those within 3.6 Å of the guest, by their x, y and z from it in Å. band is at the one k-point, and gives each image's distance of the guest from its start in Å, and its energy in eV. Of the other bands, an unfinished one was usually stopped as too high, so its top is no saddle, and one to no well ends under 0.05 eV below its top. band's_warnings are the program's own codes. estimated_change_at_a_relaxed_volume_eV comes from the pressures and the bulk modulus, and isn't included in any value.", "lab_check": "This sort of host hasn't been checked. In metallic glasses, changes between guests in the main method's mean activation over the host's own atom missed those in measured activation energies of diffusion by 105% of their size.", "known_errors": "Sites differ, and one guest's barriers in one host scatter by a median 60% of their mean. A missed path leaves a barrier too high. Twice as many bowed paths from another seed moved 48 barriers by a mean of 0.000 eV (0.0% of their mean size). Going from the one k-point to the mesh moved 1309 barriers of voids and vacancies by a mean of 0.05 eV (5% of their mean size), and a 3×3×3 mesh then moved 16 voids' barriers by a mean of 0.02 eV (1% of their mean size). VASP's r²SCAN, on the same structures, differed from 23 barriers by a mean of 0.005 eV (0.5% of their mean size). The test of a top's order left 13 voids' barriers unchanged, 12 of them in metallic glasses. Three more, in trial cells of nitrides, gave no comparison, as the repeat found a lower start. No larger cell was tried.", "the_host": {"cells": "3 periodic cells with no surface, chosen from four or five for a low energy and no strong Bragg peak, though so small a cell can be partly ordered or demixed. Learned potentials quenched them from the melt (NEP89, under 1 GPa, at about 500 and 600 K/ps; PET-MAD-S 1.6 at about 200 K/ps), with springs to keep hot anions from pairing. The learned PET-MAD-S 1.6 annealed each briefly and kept whichever of 430 or more local disturbances, swaps of unlike atoms among them, lowered it, and r²SCAN relaxed it to about zero stress. Such a glass can still settle further, and a deposited film can be more porous, less pure or crystalline.", "atoms_in_a_cell": {"Al": 16, "N": 52, "Ta": 44}, "in_r²SCAN_without_spin": {"density_g_cm3": 11.05, "one_cell's_rough_bulk_modulus_GPa": 220, "states_at_the_Fermi_level_per_eV_and_atom": 0.23}}, "over_the_hops": {"on_Ta_sites": {"substitution_energy_eV": {"count": 4, "mean": {"r²SCAN": 0.97, "PBEsol": 1.26, "RPBE": 0.85}, "r²SCAN's_range": [0.59, 1.62], "r²SCAN's_standard_error": 0.23, "methods'_agreement_beyond_0.05_eV": {"on_each_member's_sign": {"agree": 4, "disagree": 0}, "on_each_pair's_order": {"agree": 5, "disagree": 0, "too_close_to_tell": 1}}}, "binding_to_the_vacancy_eV": {"count": 1, "mean": {"r²SCAN": 0.02, "PBEsol": 0.1, "RPBE": 0.06}, "methods'_agreement_beyond_0.05_eV": {"on_each_member's_sign": {"agree": 0, "disagree": 0, "too_close_to_tell": 1}}}, "barrier_eV": {"count": 2, "mean": {"r²SCAN": 0.25, "PBEsol": 0.32, "RPBE": 0.27}, "r²SCAN's_range": [0.17, 0.33], "r²SCAN's_standard_error": 0.08, "methods'_agreement_beyond_0.05_eV": {"on_each_member's_sign": {"agree": 2, "disagree": 0}, "on_each_pair's_order": {"agree": 1, "disagree": 0}}}, "activation_over_the_host's_own_atom_eV": {"count": 1, "mean": {"r²SCAN": -1.65, "PBEsol": -1.57, "RPBE": -1.59}, "methods'_agreement_beyond_0.05_eV": {"on_each_member's_sign": {"agree": 1, "disagree": 0}}}}}, "hops": [{"hop": 1, "cell": 1, "between_sites_of": "Ta", "barrier_eV": {"r²SCAN": 0.33, "PBEsol": 0.5, "RPBE": 0.4}, "end_over_start_eV": {"r²SCAN": -0.53, "PBEsol": -0.38, "RPBE": -0.49}, "substitution_energy_eV": {"r²SCAN": 1.62, "PBEsol": 1.74, "RPBE": 1.44}, "binding_to_the_vacancy_eV": {"r²SCAN": 0.02, "PBEsol": 0.1, "RPBE": 0.06}, "activation_over_the_host's_own_atom_eV": {"r²SCAN": -1.65, "PBEsol": -1.57, "RPBE": -1.59}, "barrier_of_the_host's_own_atom_eV": {"r²SCAN": 1.95, "PBEsol": 1.96, "RPBE": 1.94}, "vacancy's_formation_energy_with_no_guest_eV": {"r²SCAN": 3.14, "PBEsol": 3.39, "RPBE": 2.72}, "log10_of_the_hop's_rate_per_s": {"100 °C": {"r²SCAN": 8.5, "PBEsol": 6.2, "RPBE": 7.4, "spread": 2.3}, "400 °C": {"r²SCAN": 10.7, "PBEsol": 9.4, "RPBE": 10.1, "spread": 1.3}}, "in_r²SCAN": {"with_no_vacancy": {"distance_from_the_site_Å": 0.2, "neighbours": {"N": {"count": 3, "shortest_Å": 1.73, "mean_Å": 1.8}, "Ta": {"count": 6, "shortest_Å": 2.89, "mean_Å": 3.03}}, "charge_e": null, "moment_μB": 0.0}, "at_the_start": {"neighbours": {"N": {"count": 3, "shortest_Å": 1.75, "mean_Å": 1.76}, "Ta": {"count": 6, "shortest_Å": 2.86, "mean_Å": 2.98}}, "charge_e": null, "moment_μB": 0.0, "atoms_near": "N 1.20 -1.00 0.79; N 0.50 -0.19 -1.66; N -1.61 0.23 0.73; Ta 2.28 -1.30 -1.14; Ta 2.72 0.50 0.99; Ta -1.61 2.22 1.07; Ta -0.53 -2.48 1.65; Al 0.57 1.35 -2.65; Ta -2.77 -1.27 0.01; Ta -0.51 -1.73 -2.48; N -2.24 -1.06 -1.87; Ta -1.51 -0.07 2.85; Ta 1.41 -0.84 3.02; Ta 0.56 3.40 -0.05; Ta 0.78 2.22 2.52; N 3.27 0.46 -1.11; N 2.32 2.58 0.93"}, "at_the_top": {"neighbours": {"N": {"count": 2, "shortest_Å": 1.71, "mean_Å": 1.71}, "Ta": {"count": 3, "shortest_Å": 2.71, "mean_Å": 2.8}}, "charge_e": null, "moment_μB": 0.0, "atoms_near": "N -1.10 -0.11 1.30; N 1.18 -0.57 -1.09; N -1.44 -1.36 -1.16; Al 1.30 0.94 -2.14; Ta -1.01 1.87 1.68; Ta -2.03 -1.79 0.70; Ta 0.19 -2.18 -1.91; N -0.33 1.56 -2.66; Ta 1.17 2.88 0.44; N 2.28 -1.69 1.42; Ta 2.92 -1.68 -0.51; Ta -0.76 -0.52 3.36"}, "moving_most_across_the_top": "the guest", "at_the_end": {"neighbours": {"N": {"count": 2, "shortest_Å": 1.71, "mean_Å": 1.82}, "Ta": {"count": 6, "shortest_Å": 2.68, "mean_Å": 2.8}}, "charge_e": null, "moment_μB": 0.0}, "jump_Å": 3.91, "neighbours_left_behind": 8, "other_atoms_that_moved_over_1_Å": [], "band": [[0.0, 0.0], [0.5, 0.18], [1.0, 0.31], [1.5, 0.13], [2.0, 0.3], [2.8, 0.14], [3.5, -0.24], [3.9, -0.6]], "other_bands'_tops_eV": ["0.35"], "moved_with_spin": false, "rise_in_the_cell's_pressure_from_start_to_top_GPa": 0.22, "estimated_change_at_a_relaxed_volume_eV": {"barrier": 0.01}}}, {"hop": 2, "cell": 1, "between_sites_of": "Ta", "no_barrier": "From both sites the guest relaxed to within 1 Å of one place, so it makes no hop between them.", "left_the_site": "With no vacancy beside it, the guest slid 1.3 Å off the site.", "no_binding": "The guest's places with and without the vacancy are 3.8 Å apart, so the difference between two sites would count as binding.", "doubts": ["At the start, the guest lies over 1 Å from its place in the hop of the host's own atom."], "substitution_energy_eV": {"r²SCAN": 0.77, "PBEsol": 1.06, "RPBE": 0.57}, "barrier_of_the_host's_own_atom_eV": {"r²SCAN": 0.77, "PBEsol": 0.67, "RPBE": 0.74}, "vacancy's_formation_energy_with_no_guest_eV": {"r²SCAN": 3.38, "PBEsol": 4.07, "RPBE": 2.87}, "in_r²SCAN": {"with_no_vacancy": {"distance_from_the_site_Å": 1.3, "neighbours": {"Al": {"count": 1, "shortest_Å": 2.39, "mean_Å": 2.39}, "N": {"count": 2, "shortest_Å": 1.69, "mean_Å": 1.74}, "Ta": {"count": 4, "shortest_Å": 2.52, "mean_Å": 2.69}}, "charge_e": null, "moment_μB": 0.0}, "at_the_start": {"neighbours": {"N": {"count": 3, "shortest_Å": 1.65, "mean_Å": 1.7}, "Ta": {"count": 2, "shortest_Å": 2.55, "mean_Å": 2.81}}, "charge_e": null, "moment_μB": 0.0, "atoms_near": "N -0.07 -0.41 -1.59; N 0.28 1.55 0.61; N 1.15 -0.96 0.93; Ta 2.16 0.94 0.97; N -2.46 0.97 -0.15; Al 1.70 -0.80 -1.92; Al -0.94 -2.04 -1.56; N -2.26 -1.83 -0.32; N 2.74 0.52 -1.14; Ta -0.39 1.62 2.58; Al -1.14 0.52 -2.83; Al 2.08 -2.48 0.50; N -1.87 0.15 2.69; Ta 1.18 -1.12 3.06"}}}, {"hop": 3, "cell": 2, "between_sites_of": "Ta", "no_binding": "The guest's places with and without the vacancy are 1.5 Å apart, so the difference between two sites might count as binding.", "doubts": ["At the start, the guest lies over 1 Å from its place in the hop of the host's own atom."], "barrier_eV": {"r²SCAN": 0.17, "PBEsol": 0.15, "RPBE": 0.13}, "end_over_start_eV": {"r²SCAN": -0.64, "PBEsol": -0.74, "RPBE": -0.63}, "substitution_energy_eV": {"r²SCAN": 0.59, "PBEsol": 1.06, "RPBE": 0.5}, "barrier_of_the_host's_own_atom_eV": {"r²SCAN": 1.05, "PBEsol": 1.41, "RPBE": 1.13}, "vacancy's_formation_energy_with_no_guest_eV": {"r²SCAN": 2.57, "PBEsol": 2.83, "RPBE": 1.99}, "log10_of_the_hop's_rate_per_s": {"100 °C": {"r²SCAN": 10.7, "PBEsol": 10.9, "RPBE": 11.2, "spread": 0.5}, "400 °C": {"r²SCAN": 11.9, "PBEsol": 12.0, "RPBE": 12.2, "spread": 0.3}}, "in_r²SCAN": {"with_no_vacancy": {"distance_from_the_site_Å": 1.0, "neighbours": {"N": {"count": 3, "shortest_Å": 1.59, "mean_Å": 1.67}, "Ta": {"count": 4, "shortest_Å": 2.46, "mean_Å": 2.81}}, "charge_e": null, "moment_μB": 0.0, "cell's_moment_μB": 0.3}, "at_the_start": {"neighbours": {"N": {"count": 3, "shortest_Å": 1.57, "mean_Å": 1.69}, "Ta": {"count": 2, "shortest_Å": 2.8, "mean_Å": 2.82}}, "charge_e": null, "moment_μB": 0.0, "atoms_near": "N 0.28 -1.47 0.49; N -1.22 0.82 0.84; N 1.13 0.42 -1.34; Ta 2.02 -1.93 -0.13; Ta -0.54 2.72 0.58; N 1.16 2.21 1.45; N -0.54 2.62 -1.61; Al -0.49 -3.11 0.71; N 3.10 -0.20 0.90; Ta -2.27 0.33 2.31; Ta 3.07 0.89 -0.73; N -2.90 0.61 -1.48; Ta 1.39 -1.08 -2.83; N -0.53 -0.64 -3.38; Ta 0.28 1.59 -3.16"}, "at_the_top": {"neighbours": {"N": {"count": 2, "shortest_Å": 1.52, "mean_Å": 1.56}, "Ta": {"count": 3, "shortest_Å": 2.8, "mean_Å": 2.94}}, "charge_e": null, "moment_μB": 0.0, "atoms_near": "N 0.41 -1.46 0.13; N -1.20 0.88 0.57; N 1.34 0.57 -1.92; N 1.23 2.19 1.06; Ta -0.46 2.75 0.18; Ta 2.18 -1.95 -0.51; Ta -2.25 0.31 2.03; Al -0.37 -3.10 0.34; N 3.16 -0.19 0.50; N -0.67 -0.40 3.17; N -0.46 2.65 -1.99; N -2.80 0.63 -1.85; Ta 3.20 0.89 -1.16"}, "moving_most_across_the_top": "the guest", "at_the_end": {"neighbours": {"N": {"count": 3, "shortest_Å": 1.6, "mean_Å": 1.68}, "Ta": {"count": 2, "shortest_Å": 2.59, "mean_Å": 2.77}}, "charge_e": null, "moment_μB": 0.0}, "jump_Å": 1.61, "neighbours_left_behind": 2, "other_atoms_that_moved_over_1_Å": ["N 1.2"], "band": [[0.0, 0.0], [0.4, 0.16], [0.8, 0.01], [1.2, -0.33], [1.5, -0.44], [1.6, -0.49], [1.6, -0.53]], "other_bands'_tops_eV": ["0.17"], "moved_with_spin": false, "rise_in_the_cell's_pressure_from_start_to_top_GPa": 0.26, "estimated_change_at_a_relaxed_volume_eV": {"barrier": 0.0}}}, {"hop": 4, "cell": 3, "between_sites_of": "Ta", "no_barrier": "The guest hardly rests at its start, as its path rises by under 0.05 eV, on the band or in the single points.", "left_the_site": "With no vacancy beside it, the guest slid 1.1 Å off the site.", "no_binding": "The guest's places with and without the vacancy are 1.7 Å apart, so the difference between two sites might count as binding.", "substitution_energy_eV": {"r²SCAN": 0.9, "PBEsol": 1.21, "RPBE": 0.88}, "barrier_of_the_host's_own_atom_eV": {"r²SCAN": 2.09, "PBEsol": 2.01, "RPBE": 1.96}, "vacancy's_formation_energy_with_no_guest_eV": {"r²SCAN": 1.34, "PBEsol": 1.52, "RPBE": 1.1}, "in_r²SCAN": {"with_no_vacancy": {"distance_from_the_site_Å": 1.1, "neighbours": {"Al": {"count": 1, "shortest_Å": 2.53, "mean_Å": 2.53}, "N": {"count": 2, "shortest_Å": 1.64, "mean_Å": 1.66}, "Ta": {"count": 4, "shortest_Å": 2.59, "mean_Å": 2.72}}, "charge_e": null, "moment_μB": 0.0}, "at_the_start": {"neighbours": {"N": {"count": 2, "shortest_Å": 1.64, "mean_Å": 1.65}, "Ta": {"count": 4, "shortest_Å": 2.58, "mean_Å": 2.8}}, "charge_e": null, "moment_μB": 0.0, "atoms_near": "N -0.70 0.95 1.13; N 0.60 0.05 -1.54; Ta 2.48 0.16 -0.69; Ta 0.98 1.03 2.26; Ta -2.66 0.66 0.72; N -0.19 -2.56 -1.25; N -2.02 -1.88 1.09; N 2.40 1.78 0.75; Ta 1.72 -1.37 2.19; Ta 1.80 -2.60 -0.37; Ta -0.47 -1.40 -2.83; N 3.21 -1.20 0.74; Ta -2.28 0.89 -2.54; Ta 0.91 1.23 -3.20"}}}], "run_times": ["r²SCAN relaxations and elastic bands in our DFT code, for a hop into a vacancy, 4 runs (111 atoms): 35 to 70 s each on one H200.", "searches for lower electronic states, and single points in r²SCAN, PBEsol and RPBE, in our DFT code, 7 runs (111 to 112 atoms): 40 to 117 s each on one H200.", "a search for paths on the learned potential PET-MAD-S 1.6, 4 runs (111 atoms): 487 to 742 s each on 4 vCPUs (AMD EPYC).", "r²SCAN relaxations and elastic bands in our DFT code, for a hop into a vacancy, 4 runs (111 atoms): 24 to 85 s each on one H100.", "searches for lower electronic states, and single points in r²SCAN, PBEsol and RPBE, in our DFT code, 8 runs (111 to 112 atoms): 37 to 181 s each on one H100.", "r²SCAN relaxations in our DFT code, of a guest on the host's site, 4 runs (112 atoms): 204 to 392 s each on 8 vCPUs (AMD EPYC 9755).", "r²SCAN relaxation of an element's crystal in our DFT code, 2 runs (1 to 2 atoms): 7 to 11 s each on 8 vCPUs (AMD EPYC).", "PBEsol relaxation of an element's crystal in our DFT code, 2 runs (1 to 2 atoms): 6 to 8 s each on 8 vCPUs (AMD EPYC).", "RPBE relaxation of an element's crystal in our DFT code, 2 runs (1 to 2 atoms): 6 to 9 s each on 8 vCPUs (AMD EPYC)."]}